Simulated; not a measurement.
{"formula": "PbTe", "space_group": "Fm-3m", "property": "effective masses", "method": {"name": "r²SCAN+rVV10 without spin–orbit coupling or phonons, as the bare bands' conductivity masses, averaged over each edge's carriers at 300 K", "program": "The DFT code and BoltzTraP2 26.3.1", "known_error": "In our tests on two lead chalcogenides, of whose gaps spin–orbit coupling takes much, masses without it were about four times the measured ones or more."}, "notes": ["The distance to the next band is the least at one k-point, among the states within 0.1 eV of the edge.", "The remaining notes are on the crystal's structure and ground state.", "The ground state's two gaps alone don't show whether spin–orbit coupling has inverted the bands.", "Without spin–orbit coupling, the gap in r²SCAN+rVV10 of a compound of Pb, Bi or Po can be far wider than the real one, as it is in PbTe and Bi₂Te₃.", "With spin–orbit coupling a gap in r²SCAN+rVV10 is usually too narrow, unless the bands are inverted, so it needn't be nearer the real one than the gap without."], "caution": "Some of these results are doubtful; see the notes after them.", "values": {"electron_mass_mₑ": 0.19, "electron_density_of_states_mass_mₑ": 0.48, "effective_density_of_conduction_states_at_300_K_per_cm3": 8.4e+18, "conduction_bottom_at": "L", "distance_to_the_next_conduction_band_eV": 0.35, "hole_mass_mₑ": 0.14, "hole_density_of_states_mass_mₑ": 0.45, "effective_density_of_valence_states_at_300_K_per_cm3": 7.6e+18, "valence_top_at": "L", "distance_to_the_next_valence_band_eV": 0.86}, "measured": ["The measured electron mass is 0.024 mₑ, the transverse mass, at 4 K (quoted by Egerton, thesis, 1968).", "The measured hole mass is 0.022 ± 0.003 mₑ, the transverse mass, at 4 K (quoted by Egerton, thesis, 1968).", "Measured: electron mass 0.21 m_e (halite, density-of-states).", "Measured: hole mass 0.14 m_e (halite, density-of-states).", "Measured: hole mass 0.2 m_e (rock salt).", "Measured: hole mass 0.2 m_e (overall value)."], "structure": {"cell": {"a": 6.492}, "sites": [["Pb", "4a", 0, 0, 0], ["Te", "4b", 0.5, 0.5, 0.5]], "relaxed_in": "r²SCAN+rVV10", "starting_structure": "a calculated one from the Materials Project"}, "ground_state": {"method": "r²SCAN+rVV10", "program": "dft", "energy_above_hull_meV_per_atom": 0, "magnetic_order": "none"}, "notes_on_the_results": {"notes": ["Spin–orbit coupling, which is left out, takes much of HSE06's gap, so the real masses may be far from these, and even several times lighter.", "Spin–orbit coupling may invert these bands, which would make these masses false.", "The remaining notes are on the crystal's structure and ground state.", "The crystal's relaxation moved far from the starting structure.", "The crystal's relaxation began in space group Pnma with 8 atoms in the primitive cell, and ended within 0.03 Å of the higher symmetry of space group Fm-3m."]}, "run_times": {"this_property": ["r²SCAN+rVV10 single point with band energies, 6 runs (2 atoms, 5×5×5 k-mesh): from 2 s (bands at 35 k-points) to 4 s (bands at 320 k-points) on 4 vCPUs (AMD EPYC), summing to 21 s.", "BoltzTraP2, band interpolation and Boltzmann transport (2 atoms, 4 bands, 675 irreducible k-points): 32 s on 4 vCPUs (AMD EPYC).", "Together these used 3.5 vCPU-minutes."]}}